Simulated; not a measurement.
{"formula": "Rb2CuTaS4", "space_group": "Fddd", "property": "Seebeck coefficient against doping and temperature", "of": {"carriers": "electrons"}, "method": {"name": "Boltzmann equation at a constant relaxation time, on HSE06's bands with spin–orbit coupling, as our own script fitted them to its levels and r²SCAN's", "program": "The DFT code and BoltzTraP2 26.3.1", "known_error": "In our only tests with gaps over 1 eV in r²SCAN, on three oxides and TiCoSb, whose gaps reach 2.2 eV, it fell short of all 14 measured coefficients, typically by a third. Our checks add no k-points between the lines that a note describes, so a value can occasionally be off by several times what they show, above all where many bands cross near an edge, as in a supercell."}, "notes": ["Each mass is that of one parabolic band with as many electrons and the same conductivity or Seebeck coefficient.", "While one sign of carrier conducts, the coefficient depends on how the relaxation time changes with energy, and not on its length. The second set of values has scattering in proportion to the density of states, which in doped crystals missed measurements by more, nearly always falling short, and sometimes had the wrong sign.", "The highest power factor is sought among the dopings of 10¹⁷ to 10²¹ per cm³ that give the coefficient the carriers' own sign, and leave the Fermi level within 0.5 eV of the gap.", "Doping only moves the Fermi level in the static crystal's bands, which is crude at 10²¹ per cm³. Phonon drag and polarons are left out, and whether the crystal can be so doped or so heated isn't calculated.", "The remaining notes are on the crystal's structure and ground state.", "r²SCAN+rVV10 puts Cu's and Ag's filled d levels too high, so such a compound's gap is typically 0.6 to 1.1 eV too narrow, and can close."], "caution": "Some of these results are doubtful; see the notes after them.", "structure": {"origin_choice": 2, "cell": {"a": 5.555, "b": 13.391, "c": 23.633}, "sites": [["Rb", "16g", 0.125, 0.125, 0.4467], ["Cu", "8a", 0.125, 0.125, 0.125], ["Ta", "8b", 0.125, 0.125, 0.625], ["S", "32h", 0.1182, 0.2771, 0.9296]], "relaxed_in": "r²SCAN+rVV10", "starting_structure": "a measured one from the Crystallography Open Database"}, "values": {"net_doping_per_cm3": [1e+18, 1e+19, 1e+20, 1e+21], "seebeck_coefficient_microvolt_per_K": {"300 K": [-689, -491, -292, -93], "600 K": [-734, -535, -336, -132], "900 K": [-760, -561, -363, -162]}, "seebeck_coefficient_with_scattering_by_density_of_states_microvolt_per_K": {"300 K": [-688, -490, -291, -88], "600 K": [-722, -523, -324, -113], "900 K": [-740, -542, -342, -136]}, "seebeck_coefficient_by_axis_microvolt_per_K": {"a": {"300 K": [-687, -489, -290, -94], "600 K": [-732, -534, -335, -130], "900 K": [-757, -559, -360, -158]}, "b": {"300 K": [-707, -509, -309, -95], "600 K": [-737, -538, -338, -129], "900 K": [-759, -561, -362, -159]}, "c": {"300 K": [-640, -442, -241, -45], "600 K": [-744, -546, -351, -197], "900 K": [-815, -616, -420, -235]}}, "conductivity_over_relaxation_time_1e18_per_ohm_m_s": {"300 K": [0.0094, 0.094, 0.94, 9.7], "600 K": [0.0088, 0.088, 0.88, 8.1], "900 K": [0.0072, 0.072, 0.71, 6.4]}, "conductivity_over_relaxation_time_by_axis_1e18_per_ohm_m_s": {"a": {"300 K": [0.022, 0.22, 2.2, 22], "600 K": [0.02, 0.2, 2.0, 19], "900 K": [0.016, 0.16, 1.6, 14]}, "b": {"300 K": [0.0052, 0.052, 0.53, 6.2], "600 K": [0.0053, 0.053, 0.53, 5.0], "900 K": [0.0043, 0.043, 0.43, 3.9]}, "c": {"300 K": [0.0012, 0.012, 0.12, 0.66], "600 K": [0.00089, 0.0088, 0.087, 0.77], "900 K": [0.00086, 0.0086, 0.086, 0.85]}}, "fermi_level_above_the_conduction_band_bottom_eV": {"300 K": [-0.15, -0.1, -0.03, 0.06], "600 K": [-0.35, -0.23, -0.11, 0.04], "900 K": [-0.56, -0.38, -0.2, 0.0]}, "conductivity_mass_in_electron_masses": {"300 K": [3.0, 3.0, 3.0, 2.9], "600 K": [3.2, 3.2, 3.2, 3.5], "900 K": [3.9, 3.9, 4.0, 4.4]}, "seebeck_mass_in_electron_masses": {"300 K": [4.6, 4.5, 4.4, 3.3], "600 K": [3.2, 3.2, 3.1, 2.6], "900 K": [2.6, 2.6, 2.6, 2.3]}, "highest_power_factor_over_relaxation_time_1e10_W_per_m_K2_s": {"300 K": 11, "600 K": 16, "900 K": 17}, "doping_at_that_power_factor_per_cm3": {"300 K": 4e+20, "600 K": 5e+20, "900 K": 7e+20}, "seebeck_coefficient_at_that_power_factor_microvolt_per_K": {"300 K": -169, "600 K": -188, "900 K": -192}, "gap_of_these_bands_eV": 3.39}, "ground_state": {"method": "r²SCAN+rVV10", "program": "dft", "energy_above_hull_meV_per_atom": 0, "magnetic_order": "none"}, "notes_on_the_results": {"notes": ["The bands are r²SCAN's, corrected by a fit to HSE06's own levels at 36 k-points. Near the edges the fit misses a point that is left out of it by about 4 meV, on average.", "The bands have a gap of 3.39 eV, against a gap of 2.58 eV in r²SCAN with spin–orbit coupling.", "Within 0.3 eV of their bottom, the conduction bands have minima at the zone-boundary point k = (0, 0, 1) (one valley, shared by 2 bands), at a point near k = (0.4, 0.01, 0.01) (2 valleys, 0.17 eV higher), at Γ (one valley, 0.25 eV higher) and at a point near k = (0.01, 0.82, 0.99) (2 valleys, 0.28 eV higher). Here k is in the reciprocal axes of the conventional cell. Valleys with a barrier of under 15 meV between them count as one. Where two bands cross, the interpolation can make the crossing look like a valley.", "The sums count the calculated bands' states within 1.2 eV of the band edges, with BoltzTraP2's limit on the Fermi function's argument (fd._FD_XMAX) set to 60. For the second set, our script finds the mean squared velocity at each energy in bins of 0.005 meV, on up to eight randomly shifted k-meshes.", "BoltzTraP2 interpolated the bands from 509 k-points that symmetry leaves distinct, and misses further points near the edges by about 1 meV. The crystal's lattice planes lie up to 11.8 Å apart, so each k-point near a band edge was put on a line of 16 across the zone, at right angles to those planes. As a check, the sums were repeated with lines of half as many, and with a Fourier series that is smoother from one line to the next, each time with other random shifts. That changes the given tables of Seebeck coefficients and conductivities by 2% or less, with a coefficient's size taken as at least 86 μV/K and at most 500.", "The values without an axis are for grains of all orientations side by side. It can conduct under 5% as well along c as it does at best, so the coefficient there is of little use."]}, "run_times": {"this_property": ["r²SCAN single point, 2 runs (16 atoms): 15 s (20 k-points) and 26 s (120 k-points) on 4 vCPUs (AMD EPYC).", "r²SCAN single point with band energies (16 atoms, 20 k-points, bands at 64 k-points): 13 s on 16 vCPUs (AMD EPYC).", "r²SCAN single point with band energies (16 atoms, 20 k-points, bands at 27 k-points): 26 s on 4 vCPUs (AMD EPYC).", "r²SCAN+SOC single point with band energies, 6 runs (16 atoms, 20 k-points): from 18 s (bands at 4 k-points) to 71 s (bands at 53 k-points) on 16 vCPUs (Intel Xeon), summing to 4.3 min.", "Gaussian-process model of a hybrid's correction to the bands, 3 runs: 1 s each on 4 vCPUs (AMD EPYC), summing to 3 s.", "HSE06+SOC single point with band energies, 3 runs (16 atoms, 12 k-points, light settings): from 2.1 min (bands at 9 k-points) to 3.6 min (bands at 12 k-points) on 32 vCPUs (Intel Xeon), summing to 8.5 min.", "r²SCAN+SOC single point with band energies, 5 runs (16 atoms, 20 k-points, bands at 79 k-points): 52 s to 1.8 min each on 16 vCPUs (Intel Xeon), summing to 6.3 min.", "BoltzTraP2, band interpolation and Boltzmann transport, 3 runs (16 atoms, 18 bands): from 22 s (282 irreducible k-points) to 31 s (509 irreducible k-points) on 4 vCPUs (AMD EPYC), summing to 78 s.", "BoltzTraP2, band interpolation and search for valleys (16 atoms, 18 bands, 120 irreducible k-points): 4 s on 4 vCPUs (AMD EPYC).", "Together these used 7.6 vCPU-hours."]}}